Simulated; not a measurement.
{"material": "amorphous SiO₂/largely crystalline HfO₂ with an oxide layer of 50% Lu and 50% Yb", "family": "dipole layers between amorphous silica and largely crystalline hafnia", "design": {"dopant": "Lu", "codopant": "Yb", "share": 50}, "added_cations_1e14_per_cm2": {"Lu": 3.63, "Yb": 3.63}, "method": "Learned potentials made this structure. NEP89 quenched the two films, and PET-MAD relaxed them, and then, with every mass set to 25 u, melted the middle of the stack at 5000 K, held it at 3200 K for 4.5 ps, cooled it to 1400 K in 9 ps and then to 100 K, and relaxed it. r²SCAN in VASP at 420 eV (PAW, Γ point, dipole correction) then relaxed it for up to 12 steps, towards 0.12 eV/Å. Atoms tagged 0 stayed where the potentials put them, and those tagged 2 moved as one body. A threshold shift is the vacuum step of a blank, which is the same stack with a layer of HfO₂, less this stack's. The learned potential is poor for open 4f shells, so it melted Lu in place of Yb, and only the DFT relaxation tells the two apart. There Yb is trivalent, with its 4f electrons held in the core, so their levels are left out of the gap. Our DFT code has no PAW file of Eu, Gd or Yb with 4f in the core, so VASP calculated these cells. The undoped ones are our DFT code's.", "check_against_measurements": "This method missed its check: for six elements, differences between mean shifts were 0.32 V off, where 0.25 was allowed and predicting no change gives 0.44. That supports a large change's direction, and not its size. The other quantities are unchecked. No measured shift was compared for Lu. No measured shift was compared for Yb.", "limits": "There is no silicon channel, gate metal or fixed charge, and the layer was put at the interface by hand. The potentials have no explicit long-range electrostatics. PET-MAD's energies favour large dipoles more than r²SCAN's do, so it probably exaggerates differences between layers. The slab's free faces can set its gap. The melt's height is fixed by an assumed volume for each oxide, which the added thickness mostly repeats.", "note": "This is one small glass. Its step scatters from glass to glass by 0.6 to 1.2 V, depending on the layer, so only the mean of many is a prediction. A state's shares are of its weight inside VASP's PAW spheres, and another division would give other shares.", "zero_of_the_shifts": "The blank only adds HfO₂ to HfO₂, which should shift nothing, yet its vacuum step lies 0.26 ± 0.05 V from that of the stack with no layer, for an unknown cause. So the zero of these shifts is unsure by about that much, and those from the blank were mostly more negative than the measured ones.", "threshold_shift_of_all_cells_V": {"mean": -0.288, "standard_error": 0.083, "cells": 128, "mean_from_the_stack_with_no_layer": -0.023}, "r2SCAN": {"vacuum_step_hafnia_less_silica_eV": -1.394, "slab_gap_eV": 4.392, "highest_filled_state_shares": {"O": 0.89, "Si": 0.0, "Hf": 0.04, "Yb": 0.02, "Lu": 0.05}, "lowest_empty_state_shares": {"O": 0.14, "Si": 0.0, "Hf": 0.86, "Yb": 0.0, "Lu": 0.0}, "threshold_shift_V": -0.282, "largest_force_left_eV_per_angstrom": 0.518, "dopants": {"Lu": {"effective_coordination_number": 4.89, "oxygen_bond_angstrom": 2.164, "share_of_its_oxygens_on_Si": 0.6, "share_of_its_oxygens_on_Hf": 0.27}, "Yb": {"effective_coordination_number": 4.49, "oxygen_bond_angstrom": 2.169, "share_of_its_oxygens_on_Si": 0.62, "share_of_its_oxygens_on_Hf": 0.38}}, "Si_O_Si_bridges": 43, "oxygens_on_one_Si": 12, "O_O_bonds": 0}, "structure_from_the_learned_potentials": {"cell_angstrom": [10.5, 10.5, 29.0], "elements": "O O O O Si O O Si Si Si O O Si O O O O Si Si O O O O O Si Si O Si O O O O O Si Si Si O Si Si Si Si O O O O O O Si O O O O O O O O O O Si Si Si O O Si O O Si O O O Si O O O Hf O O Hf O O O Hf O O Hf O Hf Hf O O O O Hf Hf Hf O O O Hf Hf O O O O O O O Hf Hf Hf Hf O O Hf Hf O O O O Hf O O Hf Hf O Hf O Hf O O O Hf O O O O O O Hf O O O O O Yb O Yb O Lu Lu O Lu O O O O Lu O O O Yb Yb O O", "tags": "01001011111001110110111010011010100000000111001001101010000100000110111021211212122221222112111221122222221111111222111112112112121212122222121111111111111111111111", "positions_angstrom": [[6.782, 2.084, 7.506], [9.932, 8.036, 10.453], [2.41, 1.189, 8.304], [6.141, 0.869, 5.266], [7.475, 4.52, 15.69], [6.708, 7.78, 6.535], [4.904, 8.107, 11.81], [0.898, 0.401, 12.135], [10.084, 4.963, 9.821], [6.524, 8.499, 12.03], [5.318, 4.502, 12.032], [4.824, 8.987, 5.387], [7.979, 6.825, 6.953], [4.882, 1.987, 12.013], [4.702, 6.035, 10.063], [9.669, 3.439, 10.262], [10.348, 5.186, 8.188], [2.605, 0.252, 9.627], [8.54, 7.423, 9.893], [9.706, 1.882, 7.909], [1.446, 0.678, 10.648], [6.532, 6.533, 12.194], [7.372, 8.275, 10.609], [5.014, 4.557, 7.703], [5.337, 0.738, 11.075], [10.426, 5.354, 6.573], [1.465, 5.712, 6.121], [9.394, 2.232, 11.293], [2.283, 9.237, 9.215], [2.702, 5.34, 8.399], [0.759, 5.326, 10.842], [10.083, 3.88, 6.016], [0.11, 1.822, 12.41], [9.359, 0.531, 8.743], [7.016, 2.098, 5.893], [4.957, 0.007, 5.995], [5.346, 5.989, 5.445], [6.513, 0.741, 8.363], [1.21, 9.049, 8.027], [5.143, 7.518, 6.054], [9.977, 2.309, 6.362], [3.602, 6.251, 12.669], [1.6, 7.768, 11.924], [8.763, 4.317, 16.686], [9.336, 6.486, 6.077], [7.905, 10.429, 8.382], [3.978, 0.157, 10.43], [2.366, 6.455, 7.272], [0.948, 1.643, 6.027], [6.18, 10.218, 11.946], [6.171, 1.288, 9.821], [7.331, 5.355, 7.142], [9.901, 7.126, 13.069], [8.602, 1.874, 5.553], [3.948, 3.567, 9.977], [1.222, 7.476, 7.817], [6.362, 3.542, 5.493], [3.753, 7.246, 6.918], [2.174, 0.802, 6.707], [4.946, 6.317, 11.708], [5.979, 4.816, 6.423], [10.334, 9.829, 8.302], [5.356, 10.391, 7.592], [4.13, 4.898, 9.02], [1.809, 9.721, 6.679], [7.123, 3.256, 14.697], [4.203, 3.409, 11.582], [3.577, 0.885, 5.887], [9.28, 0.921, 10.322], [8.674, 5.803, 10.224], [0.037, 8.111, 11.951], [8.545, 7.534, 8.273], [7.666, 5.69, 21.907], [9.47, 1.862, 20.202], [2.414, 6.809, 22.204], [0.818, 4.613, 17.895], [7.788, 5.626, 14.521], [9.416, 1.558, 22.205], [9.505, 7.058, 20.003], [7.664, 8.216, 21.715], [4.0, 9.978, 17.888], [4.164, 4.226, 23.304], [4.156, 2.969, 21.721], [5.914, 8.182, 23.667], [2.414, 1.561, 22.205], [7.645, 6.803, 18.135], [5.916, 6.808, 22.199], [4.164, 9.475, 23.302], [2.417, 5.375, 23.734], [2.87, 3.562, 12.467], [5.88, 7.077, 20.066], [0.661, 8.216, 21.718], [7.692, 8.206, 19.611], [2.43, 0.832, 17.969], [4.191, 3.17, 19.576], [5.918, 5.374, 23.727], [0.662, 2.967, 21.722], [5.861, 1.765, 20.034], [5.792, 0.617, 17.911], [5.915, 1.558, 22.204], [9.415, 2.931, 23.675], [2.412, 8.183, 23.673], [5.914, 0.122, 23.73], [2.416, 0.124, 23.731], [4.164, 0.444, 21.911], [7.664, 2.966, 21.719], [3.999, 4.643, 18.163], [9.55, 5.908, 18.011], [7.733, 2.825, 19.626], [0.536, 3.18, 19.609], [4.123, 8.607, 19.495], [0.988, 3.97, 14.374], [4.269, 1.981, 17.948], [0.664, 9.471, 23.302], [7.665, 9.471, 23.3], [9.415, 0.121, 23.732], [6.144, 9.473, 19.149], [2.399, 1.87, 19.805], [2.306, 4.353, 20.013], [9.485, 0.332, 17.362], [9.224, 4.258, 19.352], [7.665, 0.441, 21.913], [2.417, 5.783, 18.64], [5.718, 5.82, 18.294], [9.414, 8.18, 23.67], [0.662, 8.616, 19.59], [6.15, 4.23, 19.452], [7.666, 4.224, 23.3], [0.871, 7.213, 18.124], [9.414, 5.374, 23.729], [2.235, 7.897, 14.827], [0.665, 4.223, 23.306], [0.352, 1.889, 18.028], [5.914, 2.934, 23.672], [6.425, 0.47, 16.063], [0.665, 0.44, 21.912], [0.667, 5.688, 21.913], [2.413, 2.933, 23.677], [9.417, 6.807, 22.2], [4.156, 8.218, 21.717], [2.355, 9.661, 19.751], [4.164, 5.692, 21.912], [9.25, 9.469, 19.056], [9.829, 6.692, 16.192], [2.183, 2.272, 14.052], [2.151, 0.254, 13.156], [7.636, 1.183, 14.557], [7.255, 8.713, 13.469], [1.591, 5.475, 12.743], [8.567, 7.615, 14.642], [8.153, 2.567, 12.265], [0.767, 8.267, 16.182], [9.338, 9.369, 15.937], [10.369, 9.686, 12.403], [6.233, 5.041, 16.554], [0.906, 9.893, 17.636], [3.106, 8.477, 13.097], [9.358, 1.57, 15.708], [2.098, 1.786, 16.115], [2.415, 7.146, 20.128], [7.336, 4.549, 12.729], [0.18, 3.237, 16.215], [7.784, 1.388, 18.177], [4.06, 7.135, 18.134]]}, "structure_after_r2SCAN": {"cell_angstrom": [10.5, 10.5, 29.0], "elements": "O O O O Si O O Si Si Si O O Si O O O O Si Si O O O O O Si Si O Si O O O O O Si Si Si O Si Si Si Si O O O O O O Si O O O O O O O O O O Si Si Si O O Si O O Si O O O Si O O O Hf O O Hf O O O Hf O O Hf O Hf Hf O O O O Hf Hf Hf O O O Hf Hf O O O O O O O Hf Hf Hf Hf O O Hf Hf O O O O Hf O O Hf Hf O Hf O Hf O O O Hf O O O O O O Hf O O O O O Yb O Yb O Lu Lu O Lu O O O O Lu O O O Yb Yb O O", "tags": "01001011111001110110111010011010100000000111001001101010000100000110111021211212122221222112111221122222221111111222111112112112121212122222121111111111111111111111", "positions_angstrom": [[6.782, 2.084, 7.506], [9.978, 8.065, 10.355], [2.41, 1.189, 8.304], [6.141, 0.869, 5.266], [7.338, 4.605, 15.292], [6.708, 7.78, 6.535], [4.912, 8.232, 11.635], [0.906, 0.39, 12.085], [10.135, 5.036, 9.832], [6.52, 8.599, 11.923], [5.398, 4.627, 11.9], [4.824, 8.987, 5.387], [7.979, 6.825, 6.953], [4.888, 2.084, 12.006], [4.72, 6.11, 9.948], [9.713, 3.511, 10.274], [10.348, 5.186, 8.188], [2.621, 0.253, 9.613], [8.552, 7.486, 9.876], [9.706, 1.882, 7.909], [1.448, 0.691, 10.608], [6.558, 6.679, 12.006], [7.434, 8.44, 10.542], [5.014, 4.557, 7.703], [5.325, 0.834, 11.061], [10.426, 5.354, 6.573], [1.465, 5.712, 6.121], [9.452, 2.26, 11.252], [2.317, 9.242, 9.188], [2.702, 5.34, 8.399], [0.746, 5.455, 10.896], [10.083, 3.88, 6.016], [0.175, 1.858, 12.362], [9.359, 0.531, 8.743], [7.016, 2.098, 5.893], [4.957, 0.007, 5.995], [5.346, 5.989, 5.445], [6.513, 0.741, 8.363], [1.21, 9.049, 8.027], [5.143, 7.518, 6.054], [9.977, 2.309, 6.362], [3.653, 6.396, 12.541], [1.666, 8.012, 11.76], [8.518, 4.376, 16.422], [9.336, 6.486, 6.077], [7.905, 10.429, 8.382], [3.976, 0.215, 10.448], [2.366, 6.455, 7.272], [0.948, 1.643, 6.027], [6.206, 10.345, 11.936], [6.159, 1.346, 9.797], [7.331, 5.355, 7.142], [9.969, 7.226, 12.966], [8.602, 1.874, 5.553], [3.966, 3.59, 9.978], [1.222, 7.476, 7.817], [6.362, 3.542, 5.493], [3.753, 7.246, 6.918], [2.174, 0.802, 6.707], [4.967, 6.438, 11.564], [5.979, 4.816, 6.423], [10.334, 9.829, 8.302], [5.356, 10.391, 7.592], [4.13, 4.898, 9.02], [1.809, 9.721, 6.679], [6.932, 3.321, 14.402], [4.251, 3.53, 11.582], [3.577, 0.885, 5.887], [9.31, 0.951, 10.307], [8.665, 5.846, 10.269], [0.083, 8.205, 11.841], [8.545, 7.534, 8.273], [7.56, 5.884, 21.385], [9.356, 2.022, 19.698], [2.308, 7.003, 21.682], [0.689, 4.731, 17.479], [7.947, 5.575, 14.116], [9.31, 1.752, 21.683], [9.377, 7.224, 19.522], [7.558, 8.41, 21.193], [3.886, 10.117, 17.42], [4.059, 4.42, 22.782], [4.05, 3.163, 21.199], [5.809, 8.376, 23.145], [2.308, 1.754, 21.683], [7.55, 6.996, 17.645], [5.811, 7.002, 21.677], [4.058, 9.669, 22.78], [2.311, 5.569, 23.212], [2.931, 3.771, 12.445], [5.769, 7.241, 19.553], [0.556, 8.41, 21.196], [7.574, 8.392, 19.115], [2.318, 0.963, 17.54], [4.114, 3.341, 19.067], [5.812, 5.568, 23.206], [0.557, 3.16, 21.201], [5.776, 1.961, 19.539], [5.676, 0.762, 17.441], [5.81, 1.752, 21.682], [9.31, 3.124, 23.154], [2.306, 8.376, 23.151], [5.809, 0.316, 23.208], [2.31, 0.318, 23.21], [4.058, 0.637, 21.39], [7.558, 3.16, 21.198], [3.918, 4.81, 17.664], [9.419, 6.039, 17.684], [7.64, 2.977, 19.101], [0.447, 3.318, 19.131], [4.018, 8.749, 18.997], [0.908, 4.136, 14.152], [4.158, 2.117, 17.493], [0.559, 9.665, 22.781], [7.56, 9.664, 22.779], [9.31, 0.315, 23.21], [6.033, 9.624, 18.661], [2.291, 2.033, 19.341], [2.243, 4.51, 19.518], [9.393, 0.429, 16.906], [9.149, 4.422, 18.977], [7.56, 0.635, 21.392], [2.318, 5.92, 18.159], [5.61, 6.005, 17.772], [9.308, 8.373, 23.148], [0.574, 8.786, 19.1], [6.083, 4.388, 18.855], [7.561, 4.418, 22.778], [0.766, 7.337, 17.712], [9.308, 5.567, 23.208], [2.052, 7.576, 14.422], [0.56, 4.417, 22.785], [0.215, 1.997, 17.589], [5.808, 3.128, 23.15], [6.218, 0.564, 15.604], [0.56, 0.634, 21.39], [0.561, 5.882, 21.392], [2.308, 3.127, 23.155], [9.311, 7.001, 21.679], [4.051, 8.412, 21.196], [2.262, 9.821, 19.286], [4.058, 5.886, 21.391], [9.153, 9.622, 18.62], [9.794, 6.695, 15.85], [2.092, 2.391, 13.796], [2.152, 0.222, 13.106], [7.465, 1.298, 14.12], [7.174, 8.761, 13.386], [1.623, 5.723, 12.816], [8.486, 7.622, 14.446], [8.168, 2.58, 12.163], [0.666, 8.301, 15.785], [9.257, 9.383, 15.616], [10.294, 9.755, 12.313], [6.115, 5.4, 15.97], [0.821, 9.995, 17.19], [3.173, 8.537, 12.991], [9.232, 1.632, 15.274], [1.98, 1.909, 15.77], [2.344, 7.31, 19.626], [7.507, 4.719, 12.266], [-0.054, 3.357, 15.851], [7.671, 1.496, 17.696], [3.952, 7.295, 17.626]]}, "run_times": ["melt and quench of 2 cells with the learned potential PET-MAD, 64 runs (164 atoms): 2,031 to 5,452 s each on 4 vCPUs (AMD EPYC, Intel Xeon).", "r²SCAN relaxation in VASP, 128 runs (164 atoms): 2,058 to 8,592 s each on 16 vCPUs (AMD EPYC, Intel Xeon).", "HSE06 single point in VASP, 4 runs (164 atoms): 1,301 to 2,022 s each on 16 vCPUs (AMD EPYC, Intel Xeon)."]}